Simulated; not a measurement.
{"formula": "La2(SeO3)3", "space_group": "Pnma", "property": "infrared spectrum", "method": {"name": "r²SCAN, from the harmonic vibrations at Γ and the Born charges", "program": "dft", "known_error": "In our tests of r²SCAN on 200 measured infrared and Raman lines of 41 crystals, half of the frequencies were within 1.6% and nine in ten within 7%, soft ones worst, but no intensity was compared with a measurement."}, "notes": ["By symmetry, the optical modes are 22Ag + 20B1g + 22B2g + 20B3g, seen in Raman spectra alone; 21B1u + 19B2u + 21B3u, seen in infrared spectra alone; and 20Au, seen in neither.", "Only a few kinds of bond are examined in naming a mode's motion, so it may also stretch others.", "The lines are at their harmonic, transverse frequencies. Stability away from Γ wasn't calculated. Intensities are areas, averaged over directions and for a mole of the formula as it's written. A relative one has the largest as 100, and is null where symmetry forbids the line. Brackets give the direction of the field that is absorbed. Only the main shares of the kinetic energy are given.", "The remaining notes are on the crystal's structure and ground state.", "The gap in r²SCAN is typically 20 to 30% too narrow, by our tests."], "caution": "The crystal's structure or ground state is in some doubt; see the notes after the results.", "structure": {"cell": {"a": 8.476, "b": 14.327, "c": 7.1}, "sites": [["La", "8d", 0.1987, 0.0639, 0.1813], ["Se", "4c", 0.4572, 0.25, 0.408], ["Se", "8d", 0.0478, 0.1245, 0.68], ["O", "4c", 0.1565, 0.25, 0.0682], ["O", "8d", 0.0572, 0.6557, 0.7618], ["O", "8d", 0.0745, 0.0403, 0.8508], ["O", "8d", 0.1149, 0.575, 0.413], ["O", "8d", 0.2004, 0.0974, 0.534]], "relaxed_in": "r²SCAN", "starting_structure": "a measured one from the Crystallography Open Database"}, "values": {"infrared_active_lines": 61, "strongest_line_cm-1": 668, "its_intensity_km_per_mol": 1515, "total_intensity_km_per_mol": 8270, "highest_polar_longitudinal_frequency_cm-1": 862, "lines": [{"frequency_cm-1": 29, "symmetry": "Au", "relative_intensity": null, "raman_active": false, "kinetic_energy": "La 49%, Se 33%, O 19%"}, {"frequency_cm-1": 38, "symmetry": "B2u (∥ b)", "relative_intensity": 0, "raman_active": false, "kinetic_energy": "La 43%, Se 35%, O 22%"}, {"frequency_cm-1": 51, "symmetry": "B2g", "relative_intensity": null, "raman_active": true, "kinetic_energy": "La 50%, Se 34%, O 17%"}, {"frequency_cm-1": 53, "symmetry": "B3g", "relative_intensity": null, "raman_active": true, "kinetic_energy": "La 61%, Se 21%, O 18%"}, {"frequency_cm-1": 66, "symmetry": "Ag", "relative_intensity": null, "raman_active": true, "kinetic_energy": "La 50%, Se 31%, O 19%"}, {"frequency_cm-1": 68, "symmetry": "B3u (∥ a)", "relative_intensity": 0, "raman_active": false, "kinetic_energy": "La 36%, Se 35%, O 29%", "motion": "shifts SeO₃ groups"}, {"frequency_cm-1": 71, "symmetry": "B1g", "relative_intensity": null, "raman_active": true, "kinetic_energy": "La 41%, O 34%, Se 25%"}, {"frequency_cm-1": 75, "symmetry": "B2g", "relative_intensity": null, "raman_active": true, "kinetic_energy": "Se 50%, O 29%, La 21%", "motion": "shifts SeO₃ groups"}, {"frequency_cm-1": 76, "symmetry": "B1g", "relative_intensity": null, "raman_active": true, "kinetic_energy": "La 48%, Se 32%, O 20%"}, {"frequency_cm-1": 77, "symmetry": "Ag", "relative_intensity": null, "raman_active": true, "kinetic_energy": "La 53%, O 28%, Se 18%"}, {"frequency_cm-1": 79, "symmetry": "Au", "relative_intensity": null, "raman_active": false, "kinetic_energy": "La 54%, O 28%, Se 18%", "motion": "stretches La–O"}, {"frequency_cm-1": 83, "symmetry": "B1u (∥ c)", "relative_intensity": 0, "raman_active": false, "kinetic_energy": "La 48%, Se 35%, O 17%"}, {"frequency_cm-1": 87, "symmetry": "B2u (∥ b)", "relative_intensity": 0, "raman_active": false, "kinetic_energy": "O 63%, Se 37%", "motion": "turns SeO₃ groups"}, {"frequency_cm-1": 90, "symmetry": "B1g", "relative_intensity": null, "raman_active": true, "kinetic_energy": "La 79%, O 16%"}, {"frequency_cm-1": 90, "symmetry": "B3g", "relative_intensity": null, "raman_active": true, "kinetic_energy": "Se 44%, O 33%, La 23%", "motion": "shifts SeO₃ groups"}, {"frequency_cm-1": 94, "symmetry": "Ag", "relative_intensity": null, "raman_active": true, "kinetic_energy": "Se 59%, O 29%", "motion": "shifts SeO₃ groups"}, {"frequency_cm-1": 96, "symmetry": "B1u (∥ c)", "relative_intensity": 2, "raman_active": false, "kinetic_energy": "Se 44%, La 31%, O 26%", "motion": "shifts SeO₃ groups"}, {"frequency_cm-1": 98, "symmetry": "B3u (∥ a)", "relative_intensity": 0, "raman_active": false, "kinetic_energy": "Se 56%, La 23%, O 21%", "motion": "shifts SeO₃ groups"}, {"frequency_cm-1": 101, "symmetry": "B3u (∥ a)", "relative_intensity": 0, "raman_active": false, "kinetic_energy": "Se 58%, O 36%", "motion": "shifts SeO₃ groups"}, {"frequency_cm-1": 102, "symmetry": "Au", "relative_intensity": null, "raman_active": false, "kinetic_energy": "La 44%, Se 35%, O 21%"}, {"frequency_cm-1": 103, "symmetry": "B1g", "relative_intensity": null, "raman_active": true, "kinetic_energy": "O 55%, Se 40%", "motion": "shifts SeO₃ groups"}, {"frequency_cm-1": 105, "symmetry": "Au", "relative_intensity": null, "raman_active": false, "kinetic_energy": "O 66%, La 18%, Se 16%"}, {"frequency_cm-1": 107, "symmetry": "Ag", "relative_intensity": null, "raman_active": true, "kinetic_energy": "O 58%, Se 37%", "motion": "shifts SeO₃ groups"}, {"frequency_cm-1": 110, "symmetry": "B1u (∥ c)", "relative_intensity": 0, "raman_active": false, "kinetic_energy": "O 36%, Se 35%, La 28%"}, {"frequency_cm-1": 110, "symmetry": "B2g", "relative_intensity": null, "raman_active": true, "kinetic_energy": "Se 45%, O 39%, La 17%"}, {"frequency_cm-1": 111, "symmetry": "B2u (∥ b)", "relative_intensity": 1, "raman_active": false, "kinetic_energy": "La 55%, Se 23%, O 23%"}, {"frequency_cm-1": 113, "symmetry": "Au", "relative_intensity": null, "raman_active": false, "kinetic_energy": "Se 55%, O 38%", "motion": "shifts SeO₃ groups"}, {"frequency_cm-1": 113, "symmetry": "B3g", "relative_intensity": null, "raman_active": true, "kinetic_energy": "Se 51%, O 29%, La 20%", "motion": "shifts SeO₃ groups"}, {"frequency_cm-1": 115, "symmetry": "Ag", "relative_intensity": null, "raman_active": true, "kinetic_energy": "Se 52%, La 31%, O 17%", "motion": "shifts SeO₃ groups"}, {"frequency_cm-1": 116, "symmetry": "B3u (∥ a)", "relative_intensity": 1, "raman_active": false, "kinetic_energy": "Se 63%, O 30%", "motion": "shifts SeO₃ groups"}, {"frequency_cm-1": 116, "symmetry": "B1g", "relative_intensity": null, "raman_active": true, "kinetic_energy": "La 50%, Se 30%, O 19%"}, {"frequency_cm-1": 121, "symmetry": "B2u (∥ b)", "relative_intensity": 11, "raman_active": false, "kinetic_energy": "O 48%, Se 33%, La 20%", "motion": "stretches La–O"}, {"frequency_cm-1": 121, "symmetry": "B3g", "relative_intensity": null, "raman_active": true, "kinetic_energy": "Se 47%, O 29%, La 23%", "motion": "shifts SeO₃ groups"}, {"frequency_cm-1": 121, "symmetry": "Ag", "relative_intensity": null, "raman_active": true, "kinetic_energy": "La 42%, Se 31%, O 27%"}, {"frequency_cm-1": 125, "symmetry": "B1u (∥ c)", "relative_intensity": 0, "raman_active": false, "kinetic_energy": "Se 49%, O 43%", "motion": "shifts SeO₃ groups"}, {"frequency_cm-1": 126, "symmetry": "Au", "relative_intensity": null, "raman_active": false, "kinetic_energy": "La 56%, O 36%", "motion": "stretches La–O"}, {"frequency_cm-1": 129, "symmetry": "B1g", "relative_intensity": null, "raman_active": true, "kinetic_energy": "Se 56%, O 37%", "motion": "shifts SeO₃ groups"}, {"frequency_cm-1": 129, "symmetry": "B2g", "relative_intensity": null, "raman_active": true, "kinetic_energy": "Se 50%, La 33%, O 17%"}, {"frequency_cm-1": 133, "symmetry": "B3u (∥ a)", "relative_intensity": 3, "raman_active": false, "kinetic_energy": "O 40%, La 35%, Se 25%"}, {"frequency_cm-1": 134, "symmetry": "Ag", "relative_intensity": null, "raman_active": true, "kinetic_energy": "La 49%, O 25%, Se 25%"}, {"frequency_cm-1": 134, "symmetry": "B2g", "relative_intensity": null, "raman_active": true, "kinetic_energy": "Se 57%, O 31%", "motion": "shifts SeO₃ groups"}, {"frequency_cm-1": 137, "symmetry": "B3g", "relative_intensity": null, "raman_active": true, "kinetic_energy": "La 46%, O 29%, Se 26%", "motion": "stretches La–O"}, {"frequency_cm-1": 138, "symmetry": "B2u (∥ b)", "relative_intensity": 1, "raman_active": false, "kinetic_energy": "La 36%, O 32%, Se 32%"}, {"frequency_cm-1": 141, "symmetry": "B3u (∥ a)", "relative_intensity": 21, "raman_active": false, "kinetic_energy": "La 53%, O 33%"}, {"frequency_cm-1": 145, "symmetry": "Au", "relative_intensity": null, "raman_active": false, "kinetic_energy": "Se 57%, O 27%, La 16%", "motion": "shifts SeO₃ groups"}, {"frequency_cm-1": 146, "symmetry": "B1u (∥ c)", "relative_intensity": 1, "raman_active": false, "kinetic_energy": "La 43%, Se 32%, O 24%"}, {"frequency_cm-1": 148, "symmetry": "B3g", "relative_intensity": null, "raman_active": true, "kinetic_energy": "O 40%, La 37%, Se 23%"}, {"frequency_cm-1": 151, "symmetry": "B1u (∥ c)", "relative_intensity": 15, "raman_active": false, "kinetic_energy": "La 56%, Se 27%, O 17%"}, {"frequency_cm-1": 153, "symmetry": "B1u (∥ c)", "relative_intensity": 4, "raman_active": false, "kinetic_energy": "Se 56%, O 27%, La 16%", "motion": "shifts SeO₃ groups"}, {"frequency_cm-1": 155, "symmetry": "B3g", "relative_intensity": null, "raman_active": true, "kinetic_energy": "O 53%, La 29%, Se 18%"}, {"frequency_cm-1": 155, "symmetry": "Ag", "relative_intensity": null, "raman_active": true, "kinetic_energy": "Se 39%, La 33%, O 28%"}, {"frequency_cm-1": 155, "symmetry": "B2g", "relative_intensity": null, "raman_active": true, "kinetic_energy": "O 38%, Se 32%, La 31%"}, {"frequency_cm-1": 156, "symmetry": "B1g", "relative_intensity": null, "raman_active": true, "kinetic_energy": "O 46%, La 32%, Se 22%"}, {"frequency_cm-1": 156, "symmetry": "B2g", "relative_intensity": null, "raman_active": true, "kinetic_energy": "O 44%, Se 31%, La 25%"}, {"frequency_cm-1": 157, "symmetry": "B2u (∥ b)", "relative_intensity": 4, "raman_active": false, "kinetic_energy": "La 48%, O 31%, Se 21%", "motion": "stretches La–O"}, {"frequency_cm-1": 164, "symmetry": "Au", "relative_intensity": null, "raman_active": false, "kinetic_energy": "O 42%, La 40%, Se 19%", "motion": "stretches La–O"}, {"frequency_cm-1": 165, "symmetry": "B3u (∥ a)", "relative_intensity": 2, "raman_active": false, "kinetic_energy": "O 50%, La 32%, Se 18%", "motion": "stretches La–O"}, {"frequency_cm-1": 165, "symmetry": "B1g", "relative_intensity": null, "raman_active": true, "kinetic_energy": "O 44%, Se 42%", "motion": "shifts SeO₃ groups"}, {"frequency_cm-1": 166, "symmetry": "B1u (∥ c)", "relative_intensity": 0, "raman_active": false, "kinetic_energy": "O 80%", "motion": "turns SeO₃ groups"}, {"frequency_cm-1": 166, "symmetry": "B2u (∥ b)", "relative_intensity": 16, "raman_active": false, "kinetic_energy": "Se 40%, La 37%, O 23%"}, {"frequency_cm-1": 168, "symmetry": "Ag", "relative_intensity": null, "raman_active": true, "kinetic_energy": "O 55%, Se 39%", "motion": "shifts SeO₃ groups"}, {"frequency_cm-1": 171, "symmetry": "B2g", "relative_intensity": null, "raman_active": true, "kinetic_energy": "O 47%, La 36%, Se 17%"}, {"frequency_cm-1": 172, "symmetry": "B3g", "relative_intensity": null, "raman_active": true, "kinetic_energy": "O 75%, La 23%", "motion": "turns SeO₃ groups"}, {"frequency_cm-1": 180, "symmetry": "B2g", "relative_intensity": null, "raman_active": true, "kinetic_energy": "O 60%, La 30%"}, {"frequency_cm-1": 188, "symmetry": "B3g", "relative_intensity": null, "raman_active": true, "kinetic_energy": "O 79%", "motion": "turns SeO₃ groups"}, {"frequency_cm-1": 190, "symmetry": "B1u (∥ c)", "relative_intensity": 12, "raman_active": false, "kinetic_energy": "O 68%, Se 19%", "motion": "stretches La–O"}, {"frequency_cm-1": 192, "symmetry": "Ag", "relative_intensity": null, "raman_active": true, "kinetic_energy": "O 82%", "motion": "turns SeO₃ groups"}, {"frequency_cm-1": 192, "symmetry": "B1g", "relative_intensity": null, "raman_active": true, "kinetic_energy": "O 82%", "motion": "turns SeO₃ groups"}, {"frequency_cm-1": 193, "symmetry": "B2u (∥ b)", "relative_intensity": 0, "raman_active": false, "kinetic_energy": "O 86%", "motion": "turns SeO₃ groups"}, {"frequency_cm-1": 193, "symmetry": "B2g", "relative_intensity": null, "raman_active": true, "kinetic_energy": "O 61%, La 32%", "motion": "stretches La–O"}, {"frequency_cm-1": 195, "symmetry": "Au", "relative_intensity": null, "raman_active": false, "kinetic_energy": "O 63%, Se 25%", "motion": "stretches La–O"}, {"frequency_cm-1": 195, "symmetry": "B3u (∥ a)", "relative_intensity": 8, "raman_active": false, "kinetic_energy": "O 83%", "motion": "turns SeO₃ groups"}, {"frequency_cm-1": 205, "symmetry": "Ag", "relative_intensity": null, "raman_active": true, "kinetic_energy": "O 82%, Se 16%", "motion": "turns SeO₃ groups"}, {"frequency_cm-1": 206, "symmetry": "B1g", "relative_intensity": null, "raman_active": true, "kinetic_energy": "O 74%, Se 18%", "motion": "turns SeO₃ groups"}, {"frequency_cm-1": 207, "symmetry": "B3g", "relative_intensity": null, "raman_active": true, "kinetic_energy": "O 54%, Se 24%, La 22%", "motion": "stretches La–O"}, {"frequency_cm-1": 215, "symmetry": "Au", "relative_intensity": null, "raman_active": false, "kinetic_energy": "O 91%", "motion": "turns SeO₃ groups"}, {"frequency_cm-1": 218, "symmetry": "B3u (∥ a)", "relative_intensity": 0, "raman_active": false, "kinetic_energy": "La 49%, Se 40%"}, {"frequency_cm-1": 219, "symmetry": "B2g", "relative_intensity": null, "raman_active": true, "kinetic_energy": "O 67%, Se 27%", "motion": "stretches La–O"}, {"frequency_cm-1": 221, "symmetry": "B2u (∥ b)", "relative_intensity": 1, "raman_active": false, "kinetic_energy": "O 86%", "motion": "turns SeO₃ groups"}, {"frequency_cm-1": 222, "symmetry": "B3u (∥ a)", "relative_intensity": 3, "raman_active": false, "kinetic_energy": "O 89%", "motion": "turns SeO₃ groups"}, {"frequency_cm-1": 225, "symmetry": "B1u (∥ c)", "relative_intensity": 0, "raman_active": false, "kinetic_energy": "O 92%", "motion": "turns SeO₃ groups"}, {"frequency_cm-1": 226, "symmetry": "Au", "relative_intensity": null, "raman_active": false, "kinetic_energy": "O 88%", "motion": "turns SeO₃ groups"}, {"frequency_cm-1": 228, "symmetry": "B3g", "relative_intensity": null, "raman_active": true, "kinetic_energy": "O 81%, Se 16%", "motion": "turns SeO₃ groups"}, {"frequency_cm-1": 228, "symmetry": "B1g", "relative_intensity": null, "raman_active": true, "kinetic_energy": "O 92%", "motion": "turns SeO₃ groups"}, {"frequency_cm-1": 234, "symmetry": "B3u (∥ a)", "relative_intensity": 2, "raman_active": false, "kinetic_energy": "O 98%", "motion": "turns SeO₃ groups"}, {"frequency_cm-1": 235, "symmetry": "B1u (∥ c)", "relative_intensity": 5, "raman_active": false, "kinetic_energy": "O 88%", "motion": "turns SeO₃ groups"}, {"frequency_cm-1": 235, "symmetry": "B2u (∥ b)", "relative_intensity": 0, "raman_active": false, "kinetic_energy": "O 85%", "motion": "turns SeO₃ groups"}, {"frequency_cm-1": 242, "symmetry": "Au", "relative_intensity": null, "raman_active": false, "kinetic_energy": "O 97%", "motion": "turns SeO₃ groups"}, {"frequency_cm-1": 243, "symmetry": "B2u (∥ b)", "relative_intensity": 2, "raman_active": false, "kinetic_energy": "O 96%", "motion": "turns SeO₃ groups"}, {"frequency_cm-1": 247, "symmetry": "B2g", "relative_intensity": null, "raman_active": true, "kinetic_energy": "O 90%", "motion": "turns SeO₃ groups"}, {"frequency_cm-1": 248, "symmetry": "B3g", "relative_intensity": null, "raman_active": true, "kinetic_energy": "O 90%", "motion": "turns SeO₃ groups"}, {"frequency_cm-1": 250, "symmetry": "Ag", "relative_intensity": null, "raman_active": true, "kinetic_energy": "O 93%", "motion": "turns SeO₃ groups"}, {"frequency_cm-1": 252, "symmetry": "B1g", "relative_intensity": null, "raman_active": true, "kinetic_energy": "O 91%", "motion": "turns SeO₃ groups"}, {"frequency_cm-1": 345, "symmetry": "Au", "relative_intensity": null, "raman_active": false, "kinetic_energy": "O 87%", "motion": "bends SeO₃ groups"}, {"frequency_cm-1": 349, "symmetry": "B1u (∥ c)", "relative_intensity": 17, "raman_active": false, "kinetic_energy": "O 87%", "motion": "bends SeO₃ groups"}, {"frequency_cm-1": 354, "symmetry": "B3g", "relative_intensity": null, "raman_active": true, "kinetic_energy": "O 91%", "motion": "bends SeO₃ groups"}, {"frequency_cm-1": 356, "symmetry": "B2g", "relative_intensity": null, "raman_active": true, "kinetic_energy": "O 90%", "motion": "bends SeO₃ groups"}, {"frequency_cm-1": 358, "symmetry": "Ag", "relative_intensity": null, "raman_active": true, "kinetic_energy": "O 88%", "motion": "bends SeO₃ groups"}, {"frequency_cm-1": 360, "symmetry": "B2g", "relative_intensity": null, "raman_active": true, "kinetic_energy": "O 92%", "motion": "bends SeO₃ groups"}, {"frequency_cm-1": 361, "symmetry": "B1u (∥ c)", "relative_intensity": 1, "raman_active": false, "kinetic_energy": "O 91%", "motion": "bends SeO₃ groups"}, {"frequency_cm-1": 363, "symmetry": "B3u (∥ a)", "relative_intensity": 6, "raman_active": false, "kinetic_energy": "O 88%", "motion": "bends SeO₃ groups"}, {"frequency_cm-1": 370, "symmetry": "B2u (∥ b)", "relative_intensity": 0, "raman_active": false, "kinetic_energy": "O 90%", "motion": "bends SeO₃ groups"}, {"frequency_cm-1": 374, "symmetry": "B3u (∥ a)", "relative_intensity": 8, "raman_active": false, "kinetic_energy": "O 90%", "motion": "bends SeO₃ groups"}, {"frequency_cm-1": 374, "symmetry": "B1g", "relative_intensity": null, "raman_active": true, "kinetic_energy": "O 95%", "motion": "bends SeO₃ groups"}, {"frequency_cm-1": 376, "symmetry": "Ag", "relative_intensity": null, "raman_active": true, "kinetic_energy": "O 95%", "motion": "bends SeO₃ groups"}, {"frequency_cm-1": 392, "symmetry": "B2u (∥ b)", "relative_intensity": 8, "raman_active": false, "kinetic_energy": "O 86%", "motion": "bends SeO₃ groups"}, {"frequency_cm-1": 394, "symmetry": "B1g", "relative_intensity": null, "raman_active": true, "kinetic_energy": "O 85%", "motion": "bends SeO₃ groups"}, {"frequency_cm-1": 395, "symmetry": "Ag", "relative_intensity": null, "raman_active": true, "kinetic_energy": "O 85%", "motion": "bends SeO₃ groups"}, {"frequency_cm-1": 399, "symmetry": "B3u (∥ a)", "relative_intensity": 17, "raman_active": false, "kinetic_energy": "O 88%", "motion": "bends SeO₃ groups"}, {"frequency_cm-1": 410, "symmetry": "Au", "relative_intensity": null, "raman_active": false, "kinetic_energy": "O 85%", "motion": "bends SeO₃ groups"}, {"frequency_cm-1": 411, "symmetry": "B3g", "relative_intensity": null, "raman_active": true, "kinetic_energy": "O 89%", "motion": "bends SeO₃ groups"}, {"frequency_cm-1": 415, "symmetry": "B1u (∥ c)", "relative_intensity": 1, "raman_active": false, "kinetic_energy": "O 87%", "motion": "bends SeO₃ groups"}, {"frequency_cm-1": 424, "symmetry": "B2u (∥ b)", "relative_intensity": 16, "raman_active": false, "kinetic_energy": "O 85%", "motion": "bends SeO₃ groups"}, {"frequency_cm-1": 426, "symmetry": "B2g", "relative_intensity": null, "raman_active": true, "kinetic_energy": "O 85%", "motion": "bends SeO₃ groups"}, {"frequency_cm-1": 433, "symmetry": "B1g", "relative_intensity": null, "raman_active": true, "kinetic_energy": "O 90%", "motion": "bends SeO₃ groups"}, {"frequency_cm-1": 434, "symmetry": "Au", "relative_intensity": null, "raman_active": false, "kinetic_energy": "O 85%", "motion": "bends SeO₃ groups"}, {"frequency_cm-1": 449, "symmetry": "Ag", "relative_intensity": null, "raman_active": true, "kinetic_energy": "O 78%, Se 22%", "motion": "bends SeO₃ groups"}, {"frequency_cm-1": 451, "symmetry": "B3u (∥ a)", "relative_intensity": 13, "raman_active": false, "kinetic_energy": "O 79%, Se 21%", "motion": "bends SeO₃ groups"}, {"frequency_cm-1": 451, "symmetry": "B3g", "relative_intensity": null, "raman_active": true, "kinetic_energy": "O 82%, Se 18%", "motion": "bends SeO₃ groups"}, {"frequency_cm-1": 451, "symmetry": "B1u (∥ c)", "relative_intensity": 3, "raman_active": false, "kinetic_energy": "O 82%, Se 18%", "motion": "bends SeO₃ groups"}, {"frequency_cm-1": 459, "symmetry": "Au", "relative_intensity": null, "raman_active": false, "kinetic_energy": "O 91%", "motion": "bends SeO₃ groups"}, {"frequency_cm-1": 459, "symmetry": "B2g", "relative_intensity": null, "raman_active": true, "kinetic_energy": "O 82%, Se 18%", "motion": "bends SeO₃ groups"}, {"frequency_cm-1": 463, "symmetry": "B1g", "relative_intensity": null, "raman_active": true, "kinetic_energy": "O 82%, Se 17%", "motion": "bends SeO₃ groups"}, {"frequency_cm-1": 464, "symmetry": "B2u (∥ b)", "relative_intensity": 22, "raman_active": false, "kinetic_energy": "O 85%", "motion": "bends SeO₃ groups"}, {"frequency_cm-1": 465, "symmetry": "Ag", "relative_intensity": null, "raman_active": true, "kinetic_energy": "O 81%, Se 19%", "motion": "bends SeO₃ groups"}, {"frequency_cm-1": 469, "symmetry": "B1u (∥ c)", "relative_intensity": 1, "raman_active": false, "kinetic_energy": "O 85%", "motion": "bends SeO₃ groups"}, {"frequency_cm-1": 472, "symmetry": "B3g", "relative_intensity": null, "raman_active": true, "kinetic_energy": "O 90%", "motion": "bends SeO₃ groups"}, {"frequency_cm-1": 479, "symmetry": "B2g", "relative_intensity": null, "raman_active": true, "kinetic_energy": "O 86%", "motion": "bends SeO₃ groups"}, {"frequency_cm-1": 496, "symmetry": "B3u (∥ a)", "relative_intensity": 3, "raman_active": false, "kinetic_energy": "O 85%", "motion": "bends SeO₃ groups"}, {"frequency_cm-1": 662, "symmetry": "B2u (∥ b)", "relative_intensity": 21, "raman_active": false, "kinetic_energy": "O 82%, Se 18%", "motion": "stretches Se–O antisymmetrically"}, {"frequency_cm-1": 667, "symmetry": "Au", "relative_intensity": null, "raman_active": false, "kinetic_energy": "O 81%, Se 19%", "motion": "stretches Se–O antisymmetrically"}, {"frequency_cm-1": 668, "symmetry": "B1u (∥ c)", "relative_intensity": 100, "raman_active": false, "kinetic_energy": "O 81%, Se 19%", "motion": "stretches Se–O antisymmetrically"}, {"frequency_cm-1": 674, "symmetry": "B3u (∥ a)", "relative_intensity": 5, "raman_active": false, "kinetic_energy": "O 82%, Se 18%", "motion": "stretches Se–O antisymmetrically"}, {"frequency_cm-1": 688, "symmetry": "B1g", "relative_intensity": null, "raman_active": true, "kinetic_energy": "O 83%, Se 17%", "motion": "stretches Se–O antisymmetrically"}, {"frequency_cm-1": 689, "symmetry": "Ag", "relative_intensity": null, "raman_active": true, "kinetic_energy": "O 83%, Se 17%", "motion": "stretches Se–O antisymmetrically"}, {"frequency_cm-1": 704, "symmetry": "B3g", "relative_intensity": null, "raman_active": true, "kinetic_energy": "O 82%, Se 18%", "motion": "stretches Se–O antisymmetrically"}, {"frequency_cm-1": 713, "symmetry": "Au", "relative_intensity": null, "raman_active": false, "kinetic_energy": "O 82%, Se 18%", "motion": "stretches Se–O antisymmetrically"}, {"frequency_cm-1": 718, "symmetry": "B2g", "relative_intensity": null, "raman_active": true, "kinetic_energy": "O 82%, Se 17%", "motion": "stretches Se–O antisymmetrically"}, {"frequency_cm-1": 719, "symmetry": "Ag", "relative_intensity": null, "raman_active": true, "kinetic_energy": "O 83%, Se 17%", "motion": "stretches Se–O antisymmetrically"}, {"frequency_cm-1": 720, "symmetry": "B1g", "relative_intensity": null, "raman_active": true, "kinetic_energy": "O 83%, Se 17%", "motion": "stretches Se–O antisymmetrically"}, {"frequency_cm-1": 725, "symmetry": "B3g", "relative_intensity": null, "raman_active": true, "kinetic_energy": "O 84%, Se 16%", "motion": "stretches Se–O antisymmetrically"}, {"frequency_cm-1": 725, "symmetry": "B2g", "relative_intensity": null, "raman_active": true, "kinetic_energy": "O 82%, Se 17%", "motion": "stretches Se–O antisymmetrically"}, {"frequency_cm-1": 728, "symmetry": "B3u (∥ a)", "relative_intensity": 63, "raman_active": false, "kinetic_energy": "O 84%, Se 16%", "motion": "stretches Se–O antisymmetrically"}, {"frequency_cm-1": 731, "symmetry": "Ag", "relative_intensity": null, "raman_active": true, "kinetic_energy": "O 84%, Se 16%", "motion": "stretches Se–O antisymmetrically"}, {"frequency_cm-1": 733, "symmetry": "B3g", "relative_intensity": null, "raman_active": true, "kinetic_energy": "O 82%, Se 18%", "motion": "stretches Se–O antisymmetrically"}, {"frequency_cm-1": 734, "symmetry": "B2u (∥ b)", "relative_intensity": 2, "raman_active": false, "kinetic_energy": "O 83%, Se 17%", "motion": "stretches Se–O antisymmetrically"}, {"frequency_cm-1": 736, "symmetry": "B1u (∥ c)", "relative_intensity": 4, "raman_active": false, "kinetic_energy": "O 82%, Se 18%", "motion": "stretches Se–O antisymmetrically"}, {"frequency_cm-1": 740, "symmetry": "B3u (∥ a)", "relative_intensity": 40, "raman_active": false, "kinetic_energy": "O 82%, Se 17%", "motion": "stretches Se–O antisymmetrically"}, {"frequency_cm-1": 741, "symmetry": "B2u (∥ b)", "relative_intensity": 33, "raman_active": false, "kinetic_energy": "O 82%, Se 18%", "motion": "stretches Se–O antisymmetrically"}, {"frequency_cm-1": 750, "symmetry": "B2g", "relative_intensity": null, "raman_active": true, "kinetic_energy": "O 83%, Se 17%", "motion": "stretches Se–O antisymmetrically"}, {"frequency_cm-1": 766, "symmetry": "B1g", "relative_intensity": null, "raman_active": true, "kinetic_energy": "O 83%, Se 17%", "motion": "stretches Se–O antisymmetrically"}, {"frequency_cm-1": 782, "symmetry": "Au", "relative_intensity": null, "raman_active": false, "kinetic_energy": "O 85%, Se 15%", "motion": "stretches Se–O"}, {"frequency_cm-1": 788, "symmetry": "B1u (∥ c)", "relative_intensity": 6, "raman_active": false, "kinetic_energy": "O 86%", "motion": "stretches Se–O"}, {"frequency_cm-1": 807, "symmetry": "Ag", "relative_intensity": null, "raman_active": true, "kinetic_energy": "O 90%", "motion": "stretches Se–O symmetrically"}, {"frequency_cm-1": 807, "symmetry": "B3u (∥ a)", "relative_intensity": 2, "raman_active": false, "kinetic_energy": "O 90%", "motion": "stretches Se–O symmetrically"}, {"frequency_cm-1": 810, "symmetry": "B2g", "relative_intensity": null, "raman_active": true, "kinetic_energy": "O 89%", "motion": "stretches Se–O symmetrically"}, {"frequency_cm-1": 814, "symmetry": "B1u (∥ c)", "relative_intensity": 0, "raman_active": false, "kinetic_energy": "O 88%", "motion": "stretches Se–O"}, {"frequency_cm-1": 825, "symmetry": "B2u (∥ b)", "relative_intensity": 16, "raman_active": false, "kinetic_energy": "O 91%", "motion": "stretches Se–O"}, {"frequency_cm-1": 825, "symmetry": "B3g", "relative_intensity": null, "raman_active": true, "kinetic_energy": "O 90%", "motion": "stretches Se–O"}, {"frequency_cm-1": 831, "symmetry": "Au", "relative_intensity": null, "raman_active": false, "kinetic_energy": "O 88%", "motion": "stretches Se–O"}, {"frequency_cm-1": 840, "symmetry": "B2g", "relative_intensity": null, "raman_active": true, "kinetic_energy": "O 89%", "motion": "stretches Se–O symmetrically"}, {"frequency_cm-1": 843, "symmetry": "B1g", "relative_intensity": null, "raman_active": true, "kinetic_energy": "O 89%", "motion": "stretches Se–O"}, {"frequency_cm-1": 845, "symmetry": "B3u (∥ a)", "relative_intensity": 10, "raman_active": false, "kinetic_energy": "O 90%", "motion": "stretches Se–O symmetrically"}, {"frequency_cm-1": 846, "symmetry": "B1u (∥ c)", "relative_intensity": 8, "raman_active": false, "kinetic_energy": "O 88%", "motion": "stretches Se–O"}, {"frequency_cm-1": 847, "symmetry": "Ag", "relative_intensity": null, "raman_active": true, "kinetic_energy": "O 90%", "motion": "stretches Se–O symmetrically"}]}, "ground_state": {"method": "r²SCAN", "program": "dft", "energy_above_hull_meV_per_atom": 0, "magnetic_order": "none"}, "notes_on_the_results": {"notes": ["The Born charges, as means over directions and each element's atoms, are 4.33 for La, 2.61 for Se and −1.83 for O. A line's dipole needn't follow from the mean Born charges, since their principal values run from 1.59 to 3.54 for Se and from −3.12 to −0.83 for O.", "The remaining notes are on the crystal's structure and ground state.", "Learned potentials relaxed some other structures of this formula and put them higher, and DFT didn't calculate them, so one may still be lower."]}, "run_times": {"this_property": ["r²SCAN DFPT Γ-point phonons, permittivity and Born charges with their ground state (56 atoms, 12 k-points, further k-points of its own for the field's response): 3.9 min on 16 vCPUs (AMD EPYC)."]}}